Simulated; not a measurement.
{"formula": "GaAlP2", "space_group": "P-4m2", "property": "band gap under pressure", "method": {"name": "r²SCAN, from cells of slightly less and more volume with the shape and atoms relaxed, at 0 K", "program": "dft", "known_error": "In our tests of r²SCAN on nine mostly stiff crystals without moments, the gap's dE/d ln V was on average 1.0 eV from the measured one and its dE/dP 7 meV per GPa, though a soft crystal's error per GPa can be many times that."}, "notes": ["The remaining notes are on the crystal's structure and ground state.", "The gap in r²SCAN is typically 20 to 30% too narrow, by our tests."], "values": {"gap_slope_with_pressure_meV_per_GPa": -18.4, "gap_slope_with_log_volume_eV": 1.64, "least_direct_gap_slope_with_log_volume_eV": 1.74, "hydrostatic_bulk_modulus_GPa": 89.1}, "structure": {"cell": {"a": 3.867, "c": 5.464}, "sites": [["Ga", "1a", 0, 0, 0], ["Al", "1c", 0.5, 0.5, 0.5], ["P", "2g", 0, 0.5, 0.2501]], "relaxed_in": "r²SCAN", "starting_structure": "a calculated one from the Materials Project"}, "ground_state": {"method": "r²SCAN", "program": "dft", "energy_above_hull_meV_per_atom": 4, "band_gap_eV": 1.88, "magnetic_order": "none"}, "notes_on_the_results": {"notes": ["With 2% less and more volume (steps of 0.02 in ln V), and the shape and atoms relaxed, the pressure changes by +1.86 and −1.71 GPa, which is a bulk modulus of 89.1 GPa. Each 1% of volume changes a by 0.34% and c by 0.33%.", "The r²SCAN gap changes by −33 meV when squeezed and by +33 meV when stretched, so dE/d ln V is 1.64 eV and dE/dP is −18.4 meV per GPa.", "The least direct gap changes by −34 meV when squeezed and by +36 meV when stretched, so its dE/d ln V is 1.74 eV and its dE/dP is −19.6 meV per GPa."]}, "run_times": {"this_property": ["r²SCAN relaxation in a fixed cell, 5 runs (4 atoms, 490 k-points): from 7 s (1 step) to 12 s (3 steps) on 4 vCPUs (AMD EPYC), summing to 44 s.", "r²SCAN single point with band energies, 3 runs (4 atoms): from 5 s (96 k-points, bands at 47 k-points) to 6 s (108 k-points, bands at 50 k-points) on 4 vCPUs (AMD EPYC), summing to 17 s.", "Together these used 4.1 vCPU-minutes."]}}